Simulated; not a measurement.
{"formula": "K3La2PmTe6", "space_group": "C2/m", "property": "relaxed structure and formation energy", "method": {"name": "r²SCAN+rVV10", "program": "our DFT code"}, "notes": ["A learned potential took the relaxation's first steps, and DFT finished it. No distortion of lower symmetry was looked for, except any that an order of spins or orbitals brings, so the crystal may be unstable against one.", "The values with spin–orbit coupling rest on a further run, with no atom moved. All the others leave it out. In our tests on six compounds, our DFT code and VASP differed by 0.01 eV per atom on average in the coupling's effect on the formation energy.", "The hull is built from a list of measured and predicted phases of these elements, in the same method. Most of those were relaxed by a learned potential and then loosely by DFT, which in a few left the potential's cell as it was.", "The density takes Pm's mass number as 145.", "A label such as K1 counts that element's sites, in the structure's order.", "The formation energy is relative to bcc K, double hcp La, double hcp Pm and trigonal Te.", "Our list of phases has no other structure of this formula, so none was compared.", "Pm is calculated as trivalent, with its 4f electrons held in the core, so their moment and levels are left out. Its PAW file is pslibrary's, regenerated with an added f projector that was set by agreement with VASP.", "Holding 4f in the core leaves false steps in formation energy from one lanthanide to the next. The energy above the hull mostly cancels these steps. A frozen 4f shell overstates the lanthanides' contraction. In our r²SCAN tests against measured cells, insulators' volumes were typically 2% too large with Pr or Nd and 1 to 2% too small with Dy to Tm, against 0.5% too large with Y, La or Lu.", "Promethium has no stable isotope, so this crystal is radioactive.", "The gap in r²SCAN+rVV10 is typically 20 to 30% too narrow, by our tests.", "With spin–orbit coupling a gap in r²SCAN+rVV10 is usually too narrow, so it needn't be nearer the real one than the gap without.", "Its values with spin–orbit coupling are our DFT code's without it, plus the changes that VASP finds in r²SCAN, since our DFT code can't add it with our PAW files that hold 4f electrons in the core."], "values": {"formation_energy_eV_per_atom": -1.72, "energy_above_hull_meV_per_atom": 1, "band_gap_eV": 1.78, "gap_is_direct": false, "least_direct_gap_eV": 2.16, "density_g_per_cm3": 4.79, "volume_Å3_per_atom": 37.73, "magnetic_order_without_4f_moments": "none", "formation_energy_with_spin_orbit_eV_per_atom": -1.708, "band_gap_with_spin_orbit_eV": 1.53, "least_direct_gap_with_spin_orbit_eV": 2.05, "dimensions_of_bonding": 3, "is_polar": false, "nearest_neighbours_Å": {"Pm–Te": 3.18, "La–Te": 3.23, "K–Te": 3.5}, "neighbours": {"K1": "6 Te (4 at 3.50 and 2 at 3.55 Å) [KTe₆ octahedron, angles 82 to 98°]", "K2": "6 Te (2 at 3.50, 2 at 3.51 and 2 at 3.53 Å) [KTe₆ octahedron, angles 81 to 98°]", "La": "6 Te at 3.23 Å [LaTe₆ octahedron, angles 86 to 93°]", "Pm": "6 Te at 3.18 Å [PmTe₆ octahedron]", "Te1": "1 Pm at 3.18 Å, 2 La at 3.23 Å and 3 K (2 at 3.51 and 1 at 3.55 Å)", "Te2": "1 Pm at 3.18 Å, 2 La at 3.23 Å and 3 K (2 at 3.50 and 1 at 3.53 Å)"}, "lowest_mixture_of_other_formulas": [{"formula": "KLaTe2", "space_group": "R-3m", "share_of_atoms": 0.667, "formation_energy_eV_per_atom": -1.745, "structure_is_from": "the Materials Project"}, {"formula": "KPmTe2", "space_group": "R-3m", "share_of_atoms": 0.333, "formation_energy_eV_per_atom": -1.674, "structure_is_by_analogy": true}], "energy_above_that_mixture_meV_per_atom": 1}, "structure": {"cell": {"a": 8.04, "b": 13.926, "c": 8.52, "beta": 108.34}, "sites": [["K", "2a", 0, 0, 0], ["K", "4g", 0, 0.3319, 0], ["La", "4h", 0, 0.1665, 0.5], ["Pm", "2d", 0, 0.5, 0.5], ["Te", "4i", 0.2456, 0, 0.7197], ["Te", "8j", 0.2369, 0.3361, 0.7193]], "relaxed_in": "r²SCAN+rVV10", "before_relaxation": {"source": "a calculated one from the Alexandria database", "space_group": "C2/m", "cell": {"a": 8.095, "b": 14.021, "c": 8.665, "beta": 108.15}, "sites": [["K", "2a", 0, 0, 0], ["K", "4g", 0, 0.3322, 0], ["La", "4h", 0, 0.1665, 0.5], ["Pm", "2d", 0, 0.5, 0.5], ["Te", "4i", 0.2438, 0, 0.7154], ["Te", "8j", 0.2358, 0.3359, 0.7152]]}}, "notes_on_the_results": {"notes": ["Through its 6 Te, La shares edges with 3 La and 3 Pm. Through its 6 Te, Pm shares edges with 6 La. That count leaves out K.", "No moments survive from a start with parallel spins.", "The band gap is indirect, from Γ to the zone-boundary point k = (0, 1, 0). The least direct gap lies at a point near k = (0, 0.87, 0). Here k is in the reciprocal axes of the conventional cell.", "In VASP's r²SCAN, the gap with spin–orbit coupling is 1.57 eV, against 1.82 eV without it. Its band edges weren't searched for again with spin–orbit coupling, so its gap with that may be too wide."], "on_the_method": {"known_error": "On compounds with a large volume per atom in our tests, it missed measured formation enthalpies by 0.06 eV per atom and volumes by 1.7% on average. Its competing phases and elements may have used any of our builds. Put on one zero, their energies agreed within 0.13 meV per atom in nine of ten, but about one magnetic run in fifty ended in another state."}}, "run_times": {"relaxation_and_ground_state": ["The learned potential PET-OMat, first guess at the structure, which DFT may not use (12 atoms): 8 s on 4 vCPUs (AMD EPYC).", "Our DFT code, r²SCAN+rVV10 single point (12 atoms, 3×3×3 k-mesh, spin-polarised): 43 s on 4 vCPUs (Intel Xeon).", "Our DFT code, r²SCAN+rVV10 relaxation, 2 runs (12 atoms): 12 s (3×3×3 k-mesh, 6 steps) and 14 s (100 k-points, 2 steps) on 16 vCPUs (Intel Xeon).", "Our DFT code, r²SCAN+rVV10 single point with band energies, 3 runs (12 atoms, 3×3×3 k-mesh): from 9 s (bands at 44 k-points) to 16 s (bands at 72 k-points) on 16 vCPUs (Intel Xeon), summing to 39 s."]}}